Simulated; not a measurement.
{"material": "SrAg5", "structure_type": "space group P6/mmm", "space_group": "P6/mmm (191)", "method": "Plane-wave PAW DFT, on a perfect, fully ordered crystal. r²SCAN, PBEsol and RPBE each relaxed it at 0 K within its space group, and searched its primitive cell for a lower electronic or magnetic state. Each keeps its own lattice. The main method is r²SCAN, whose lattice and moments any further method takes, with no such search. Spin–orbit coupling is left out unless it's named. Each film or square line is a flawless single crystal at 295 K, with the bulk's bands, and with walls that are assumed to scatter every electron diffusely. Grain boundaries, liners, surface states and confinement are left out, so the narrowest widths only show that model's limit. It's solved in the relaxation-time approximation, in which each state takes the transport time of the nearest patch of the Fermi surface in the bulk's full Boltzmann solution for scattering by phonons. A mean is over 192 evenly spread orientations, as for long grains in series.", "lab_check": "This model passed its lab check on elemental metals' films. With diffuse faces the main method differed from 16 measured rises in resistivity of thin single-crystal films, of 6 elemental metals and nearly all from one laboratory, by 39% on average (12 too low), where our limit for passing is 50%, and gave about half of the one magnet's. It differed from 12 less certain values by a factor of 1.5 on average. An earlier study of this model missed a stricter limit on more films. Lines are unchecked. No compound has a firm check.", "conventional_cell_by_method": {"r²SCAN": {"a_A": 5.7015, "c_A": 4.6088}, "PBEsol": {"a_A": 5.626, "c_A": 4.5636}, "RPBE": {"a_A": 5.8522, "c_A": 4.7369}}, "primitive_cell_in_r²SCAN": {"vectors_A": [[5.7015, 0.0, 0.0], [-2.8507, 4.9376, 0.0], [0.0, 0.0, 4.6088]], "fractional_sites": [["Sr", 0.0, 0.0, 0.0], ["Ag", 0.3333, 0.6667, 0.0], ["Ag", 0.6667, 0.3333, 0.0], ["Ag", 0.5, 0.0, 0.5], ["Ag", 0.0, 0.5, 0.5], ["Ag", 0.5, 0.5, 0.5]]}, "largest_difference_from_a_fuller_solution_on_the_Cartesian_axes_at_5_to_20_nm_percent": {"r²SCAN": 3.4, "PBEsol": 3.0, "RPBE": 3.8, "r²SCAN with spin–orbit coupling": 3.1}, "widths_nm": [2, 3, 4, 5, 7, 10, 15, 20, 30, 50], "mean_resistivity_uohm_cm": {"r²SCAN": {"bulk": 8.21, "film": [35.6, 27.5, 23.2, 20.5, 17.3, 14.7, 12.5, 11.4, 10.3, 9.41], "line": [72.5, 51.4, 40.8, 34.4, 26.9, 21.3, 16.9, 14.6, 12.4, 10.6]}, "PBEsol": {"bulk": 7.26, "film": [33.8, 25.9, 21.8, 19.1, 16.0, 13.5, 11.5, 10.4, 9.29, 8.43], "line": [69.9, 49.4, 39.0, 32.7, 25.5, 20.0, 15.6, 13.5, 11.3, 9.58]}, "RPBE": {"bulk": 9.18, "film": [38.3, 29.7, 25.1, 22.3, 18.8, 16.0, 13.8, 12.6, 11.4, 10.5], "line": [77.3, 55.0, 43.8, 36.9, 29.0, 23.1, 18.3, 16.0, 13.6, 11.7]}, "r²SCAN with spin–orbit coupling": {"bulk": 8.39, "film": [36.1, 28.0, 23.6, 20.9, 17.6, 14.9, 12.8, 11.7, 10.5, 9.61], "line": [73.3, 52.1, 41.3, 34.8, 27.3, 21.6, 17.1, 14.9, 12.6, 10.8]}}, "least_and_most_of_the_orientations_tried_in_r²SCAN_uohm_cm": {"film": {"5 nm": [10.1, 26.2], "10 nm": [7.52, 18.4], "20 nm": [6.08, 14.1]}, "line": {"5 nm": [16.9, 42.3], "10 nm": [10.6, 25.9], "20 nm": [7.49, 17.8]}}, "by_top_face_in_r²SCAN_uohm_cm": {"(0001), with the current along [11-20]": {"film": {"5 nm": 21.8, "10 nm": 16.5, "20 nm": 13.4}, "line": {"5 nm": 35.7, "10 nm": 23.1, "20 nm": 16.5}}, "(0001), with the current at right angles to [11-20]": {"film": {"5 nm": 21.8, "10 nm": 16.5, "20 nm": 13.4}, "line": {"5 nm": 41.2, "10 nm": 25.8, "20 nm": 17.7}}, "(10-10), with the current along [0001]": {"film": {"5 nm": 10.1, "10 nm": 7.52, "20 nm": 6.08}, "line": {"5 nm": 16.9, "10 nm": 10.6, "20 nm": 7.49}}, "(10-10), with the current at right angles to [0001]": {"film": {"5 nm": 19.4, "10 nm": 15.2, "20 nm": 12.8}, "line": {"5 nm": 35.7, "10 nm": 23.1, "20 nm": 16.5}}, "(11-20), with the current along [0001]": {"film": {"5 nm": 10.4, "10 nm": 7.6, "20 nm": 6.11}, "line": {"5 nm": 16.9, "10 nm": 10.6, "20 nm": 7.49}}, "(11-20), with the current at right angles to [0001]": {"film": {"5 nm": 25.9, "10 nm": 18.3, "20 nm": 14.0}, "line": {"5 nm": 41.2, "10 nm": 25.8, "20 nm": 17.7}}, "(10-11), with the current along [-12-10]": {"film": {"5 nm": 24.3, "10 nm": 17.5, "20 nm": 13.8}, "line": {"5 nm": 36.0, "10 nm": 23.4, "20 nm": 16.8}}, "(10-11), with the current at right angles to [-12-10]": {"film": {"5 nm": 23.8, "10 nm": 15.8, "20 nm": 11.5}, "line": {"5 nm": 34.8, "10 nm": 20.9, "20 nm": 13.9}}}, "mean_resistivity_of_a_10_nm_line": {"range_across_methods_as_percent_of_their_mean": 14.0, "over_copper's_in_the_same_functional": {"r²SCAN": 2.62, "PBEsol": 2.49, "RPBE": 2.66, "r²SCAN with spin–orbit coupling": 2.66}}, "mean_resistivity_of_a_5_nm_line": {"range_across_methods_as_percent_of_their_mean": 12.0, "over_copper's_in_the_same_functional": {"r²SCAN": 2.37, "PBEsol": 2.28, "RPBE": 2.39, "r²SCAN with spin–orbit coupling": 2.4}}, "run_times": ["r²SCAN relaxation of the crystal, with a search for lower electronic states, in the DFT code (6 atoms): 112 s on 32 vCPUs (Intel Xeon).", "PBEsol relaxation of the crystal, with a search for lower electronic states, in the DFT code (6 atoms): 46 s on 32 vCPUs (AMD EPYC 9755).", "RPBE relaxation of the crystal, with a search for lower electronic states, in the DFT code (6 atoms): 29 s on 32 vCPUs (AMD EPYC).", "r²SCAN phonons and phonon-limited resistivity, in the DFT code (6 atoms): 2,657 s on 32 vCPUs (AMD EPYC 9755).", "PBEsol phonons and phonon-limited resistivity, in the DFT code (6 atoms): 2,114 s on 32 vCPUs (AMD EPYC 9755).", "RPBE phonons and phonon-limited resistivity, in the DFT code (6 atoms): 2,085 s on 32 vCPUs (AMD EPYC 9755).", "r²SCAN with spin–orbit coupling phonons and phonon-limited resistivity, in the DFT code, in which at least one calculation stopped for want of memory: 5,540 s on 32 vCPUs (AMD EPYC).", "r²SCAN with spin–orbit coupling phonons and phonon-limited resistivity, in the DFT code (6 atoms): 343 s on one H100."]}